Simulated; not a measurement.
{"material": "α-In₂Se₃-type In₂S₃ (fourfold side down) on α-In₂Se₃-type In₂S₃ (fourfold side up), antiparallel, under a vertical pressure of 1 GPa", "series": ["α-In₂Se₃-type In₂S₃ (fourfold side down) on α-In₂Se₃-type In₂S₃ (fourfold side up), antiparallel: the vertical pressure changes"], "method": "Plane-wave PAW DFT in VASP, with static nuclei and a dipole correction, for a free-standing stack. It's relaxed in r²SCAN+rVV10 at 380 eV and 12×12 k-points, and again in each of rev-vdW-DF2, optB86b-vdW and LDA, on that method's own lattice. The lattice is the lone layer's. HSE06-D3(BJ) gives single points on the r²SCAN+rVV10 structures, at 350 eV and 6×6 k-points. Levels are generalised Kohn–Sham ones, on the mesh and the lines of symmetry, or for HSE06 on its mesh and at the main method's edges and valleys. Spin–orbit coupling is left out unless it's named, and starts with spin were tried in r²SCAN+rVV10. Each layer's type of structure is assumed, and it may never have been made in that form. The whole upper layer is shifted along the cell's long diagonal, and at each shift only its mean place in the plane is held. Each stacking keeps its symmetry, which in the hollows is threefold. Barriers and stresses are read from a Fourier series through those energies and slopes. The pressure is a constant force on the outermost atoms, whose work the energies include. Real bilayers switch by moving their walls, so the barrier gives no coercive field. The FFT grids are set by hand, so that compared runs share them, and VASP warns wherever one is under its accurate size.", "definitions": "In the eclipsed stacking the facing anions lie over each other, and the hollow ones are a third and two thirds of the cell's long diagonal from it. A stacking's letters are its planes' sites from the bottom, with capitals for the anions and a space between layers. Two layers are parallel if the sites run the same way from the first plane of each to its second. The binding energy is against the layers alone on the same lattice, per area of one interface, and a spacing is between the facing planes of atoms. The potential's step is the electrostatic potential in the vacuum above less that below, and so is positive where the dipole points up. An electron's vacuum level is that much higher below than above. The polarisation is the dipole per area, which is ε₀ times the step. The moved electrons are those that cross the middle of a gap as the layers are put together.", "known_errors": ["Against measurements, r²SCAN+rVV10's mean absolute error, as a share of their mean, is 16% for the steps of BN's and four dichalcogenides' parallel stacks of 2 to 6 layers (chiefly Wang et al., arXiv:2108.07659, and Cao et al., arXiv:2407.20303; 14 values, mostly too low; 18% in changes between like cases, with 13 of 16 the right way; mark met); 2.8% for a BN bilayer's steps up to 1.7 GPa (arXiv:2609.30491; 5 values, mostly too high; 13% in changes between like cases, with 10 of 10 the right way; mark met); 6% for the splittings at K between the layers of WSe₂ (2 values; 36% in changes between like cases, with 1 of 1 the right way; mark met); 7% for bilayers' shear modes (10 values, mostly too low; 29% in changes between like cases, with 4 of 4 the right way; mark met); 6% for their breathing modes (7 values, mostly too low; 48% in changes between like cases, with 5 of 5 the right way; mark met); 51% for a shear wall's width in WS₂ (Weston et al., arXiv:1911.12664, who don't define it; 1 value, too high; mark missed); 0.3% for hexagonal layers' lattice constants, against their bulk crystals' (11 values, mostly too high; 2.2% in changes between like cases, with 53 of 53 the right way; mark met); 1.6% for the distances between layers' middles, against their bulk crystals' (13 values, mostly too high; 3.4% in changes between like cases, with 67 of 67 the right way; mark met). The marks are our own, and were set beforehand.", "Barriers and binding energies weren't checked against measurements. In an early sample of these bilayers, the bridge's energy differs from the RPA's by 6% (40 cases, and 30% at worst) in r²SCAN+rVV10, and by 77% (40 cases, mostly above, and 124% at worst) in HSE06-D3(BJ). Neither the RPA nor HSE06-D3(BJ) has its own spacings, on which that energy depends steeply.", "The LDA has no long-range dispersion. Its binding energies in an early sample of bilayers differ from r²SCAN+rVV10's by 34% (144 cases, mostly below, and 50% at worst).", "In an early sample, Quantum ESPRESSO differs from VASP by 7% (47 cases, mostly below, and at worst −9.9 against +1.9 mV) in the step, and 11% (56 cases, mostly below, and 18% at worst) in the bridge's energy. Each such percentage is the sum of the differences' sizes over the sum of the values'. A later case can differ by more than the sample's worst.", "A Janus layer's own step differs between the codes through Quantum ESPRESSO's potentials, which were made for PBE. In one MoSSe layer its step is 11% under VASP's with PseudoDojo's and 5% over with SG15's, while harder potentials move VASP's by under 2%.", "Band edges and gaps weren't checked against measurements. These methods' gaps, HSE06's included, are usually under a free layer's quasiparticle gap.", "Sliding needn't be the easiest way out of a hollow, since a layer of this type can also change into its β form. "], "doubts": ["Some of these results are doubtful; see the notes after them."], "layers_from_the_bottom": [{"layer": "α-In₂Se₃-type In₂S₃ (fourfold side up)", "structure": "of α-In₂Se₃'s type", "r²SCAN+rVV10": {"own_lattice_constant_A": 3.868, "strain_percent": 0.0, "size_of_its_own_step_V": 1.64}}, {"layer": "α-In₂Se₃-type In₂S₃ (fourfold side down)", "structure": "of α-In₂Se₃'s type", "r²SCAN+rVV10": {"own_lattice_constant_A": 3.868, "strain_percent": 0.0, "size_of_its_own_step_V": 1.64}}], "symmetry": "The two hollow stackings are each other's mirror images, with the same energy and opposite dipoles. So only the first is listed, and the bridge and the eclipsed stacking have no vertical dipole.", "lattice_constant_A": {"r²SCAN+rVV10": 3.868, "rev-vdW-DF2": 3.891, "optB86b-vdW": 3.882, "LDA": 3.824}, "stackings": {"first hollow": {"sites": "AcBbA BcCaB", "spacing_A": {"r²SCAN+rVV10": 2.867, "rev-vdW-DF2": 2.784, "optB86b-vdW": 2.789, "LDA": 2.677}, "potential's_step_mV": {"r²SCAN+rVV10": 23.7, "rev-vdW-DF2": 13.1, "optB86b-vdW": 13.0, "LDA": 10.4, "HSE06-D3(BJ)": 27.8}, "upward_force_left_on_the_upper_layer_eV_per_A_per_cell": {"HSE06-D3(BJ)": -0.084}, "electrons_moved_up_1e12_per_cm2": {"r²SCAN+rVV10": [0.0]}, "rise_of_the_mean_potential_at_the_atoms_between_the_layers_mV": {"r²SCAN+rVV10": 23.0, "rev-vdW-DF2": 13.1, "rev-vdW-DF2 with spin–orbit coupling": 12.9, "optB86b-vdW": 13.0, "LDA": 9.4, "HSE06": 27.3}, "shear_mode_of_rigid_layers_per_cm": {"r²SCAN+rVV10": 18.2, "rev-vdW-DF2": 18.5, "optB86b-vdW": 18.5, "LDA": 19.5}, "breathing_mode_of_rigid_layers_per_cm": {"r²SCAN+rVV10": 31.9, "rev-vdW-DF2": 32.1, "optB86b-vdW": 32.0, "LDA": 33.1}, "gap_eV": {"r²SCAN+rVV10": 1.389, "rev-vdW-DF2": 0.898, "rev-vdW-DF2 with spin–orbit coupling": 0.897, "optB86b-vdW": 0.937, "LDA": 0.926, "HSE06": 1.845}, "valence_and_conduction_edges_against_the_vacuum_above_eV": {"r²SCAN+rVV10": [-7.4, -6.012], "rev-vdW-DF2": [-7.192, -6.294], "rev-vdW-DF2 with spin–orbit coupling": [-7.189, -6.292], "optB86b-vdW": [-7.159, -6.223], "LDA": [-7.173, -6.247], "HSE06": [-7.733, -5.887]}, "their_places": {"r²SCAN+rVV10": ["0.29 of the way from Γ to M, with 100% and 0% on the layers from the bottom", "Γ, with 46% and 54% on the layers from the bottom"], "rev-vdW-DF2 with spin–orbit coupling": ["0.29 of the way from Γ to M, with 98% and 2% on the layers from the bottom", "Γ, with 47% and 53% on the layers from the bottom"], "HSE06": ["0.25 of the way from Γ to M, with 100% and 0% on the layers from the bottom", "Γ, with 47% and 53% on the layers from the bottom"]}}, "bridge": {"sites": "midway between the hollows", "energy_over_the_first_hollow_meV_per_cell": {"r²SCAN+rVV10": 31.06, "LDA": 32.49, "HSE06-D3(BJ)": 38.55}, "spacing_A": {"r²SCAN+rVV10": 2.994, "LDA": 2.822}, "upward_force_left_on_the_upper_layer_eV_per_A_per_cell": {"HSE06-D3(BJ)": -0.083}}, "eclipsed": {"sites": "AcBbA AbBcA", "energy_over_the_first_hollow_meV_per_cell": {"r²SCAN+rVV10": 148.98, "optB86b-vdW": 152.12, "LDA": 140.91, "HSE06-D3(BJ)": 187.99}, "spacing_A": {"r²SCAN+rVV10": 3.582, "rev-vdW-DF2": 3.519, "optB86b-vdW": 3.513, "LDA": 3.454}, "upward_force_left_on_the_upper_layer_eV_per_A_per_cell": {"HSE06-D3(BJ)": -0.081}}}, "sliding_between_the_hollows": {"change_in_the_step_from_the_first_to_the_second_mV": {"r²SCAN+rVV10": -47.4, "rev-vdW-DF2": -26.3, "optB86b-vdW": -26.1, "LDA": -20.8, "HSE06-D3(BJ)": -55.6}, "half_the_change_in_polarisation_pC_per_m": {"r²SCAN+rVV10": 0.21, "rev-vdW-DF2": 0.116, "optB86b-vdW": 0.116, "LDA": 0.092, "HSE06-D3(BJ)": 0.246}, "methods_agree_on_that_change's_sign": "yes", "barrier_from_the_lower_hollow_meV_per_cell": {"r²SCAN+rVV10": 31.06, "LDA": 32.49}, "barrier_from_the_lower_hollow_meV_per_A2": {"r²SCAN+rVV10": 2.398, "LDA": 2.565}, "largest_shear_stress_out_of_the_lower_hollow_MPa": {"r²SCAN+rVV10": 548.0, "optB86b-vdW": 556.0, "LDA": 582.0}}, "lone_wall_between_opposite_domains": {"model": "These are worked out from each method's sliding curve and the layer's stiffness, by the continuum Frenkel–Kontorova model of two flat sheets that share the strain, and not from a cell with a wall in it. A shear wall runs along the slip, and a tensile one across it. The width is the slip over its steepest gradient.", "layer's_C11_and_C12_N_per_m": {"r²SCAN+rVV10": [87.1, 32.7], "rev-vdW-DF2": [78.2, 28.0], "optB86b-vdW": [78.9, 28.6], "LDA": [82.9, 33.3]}, "shear_wall's_energy_eV_per_nm": {"r²SCAN+rVV10": 0.87, "rev-vdW-DF2": 0.833, "optB86b-vdW": 0.834, "LDA": 0.863}, "shear_wall's_width_nm": {"r²SCAN+rVV10": 2.97, "rev-vdW-DF2": 2.89, "optB86b-vdW": 2.87, "LDA": 2.71}, "tensile_wall's_energy_eV_per_nm": {"r²SCAN+rVV10": 1.558, "rev-vdW-DF2": 1.47, "optB86b-vdW": 1.477, "LDA": 1.577}, "tensile_wall's_width_nm": {"r²SCAN+rVV10": 5.32, "rev-vdW-DF2": 5.1, "optB86b-vdW": 5.08, "LDA": 4.96}}, "r²SCAN+rVV10_along_the_long_diagonal": {"shift_from_the_eclipsed_stacking_A": [0.0, 2.233, 2.791, 3.349], "energy_meV_per_cell": [148.98, 0.0, 13.33, 31.06], "spacing_A": [3.582, 2.867, 2.897, 2.994], "potential's_step_mV": [0.0, 23.7, 29.1, 0.0]}, "r²SCAN+rVV10_structure_in_the_first_hollow": {"cell_A": [[3.3495, -1.9338, 0.0], [3.3495, 1.9338, 0.0], [0.0, 0.0, 30.0]], "fractional_positions": {"S": "0.0000 0.0000 0.2414; 0.3333 0.3333 0.3352; 0.0000 0.0000 0.4522; 0.3333 0.3333 0.5478; 0.6667 0.6667 0.6648; 0.3333 0.3333 0.7586", "In": "0.6667 0.6667 0.2812; 0.3333 0.3333 0.4144; 0.6667 0.6667 0.5856; 0.0000 0.0000 0.7188"}}, "notes_on_the_results": {"doubts": ["A layer's own planes slip into another stacking at these shifts from the eclipsed one, with these energies a cell over the first hollow: in r²SCAN+rVV10 at 1.1 Å (−60 meV); in rev-vdW-DF2 at 1.1 Å (−70 meV); in optB86b-vdW at 1.1 Å (−84 meV); in LDA at 1.1 Å (−81 meV). Holding its mean place shears it, which can set that off. Those points are left out below, and where one lies between the hollows no barrier, stress or wall is given. In the hollows the layers may keep their form only by symmetry."]}, "run_times": ["r²SCAN+rVV10 relaxation in VASP, 3 runs (5 atoms): 184 to 215 s each on 8 vCPUs (AMD EPYC).", "r²SCAN+rVV10 relaxation in VASP, 12 runs (5 to 10 atoms): 223 to 2,661 s each on 16 vCPUs (AMD EPYC, Intel Xeon).", "r²SCAN+rVV10 single point and bands in VASP (10 atoms): 317 s on 16 vCPUs (AMD EPYC).", "r²SCAN+rVV10 single points in VASP (10 atoms): 949 s on 16 vCPUs (AMD EPYC).", "rev-vdW-DF2 relaxation in VASP, 6 runs (5 to 10 atoms): 113 to 309 s each on 8 vCPUs (AMD EPYC, Intel Xeon).", "rev-vdW-DF2 relaxation in VASP, 4 runs (10 atoms): 570 to 1,931 s each on 16 vCPUs (AMD EPYC, Intel Xeon).", "rev-vdW-DF2 single point and bands in VASP (10 atoms): 138 s on 16 vCPUs (AMD EPYC).", "rev-vdW-DF2 single point and bands with spin–orbit coupling in VASP (10 atoms): 561 s on 32 vCPUs (AMD EPYC).", "rev-vdW-DF2 single points in VASP (10 atoms): 602 s on 8 vCPUs (AMD EPYC).", "optB86b-vdW relaxation in VASP, 6 runs (5 to 10 atoms): 184 to 359 s each on 8 vCPUs (AMD EPYC, Intel Xeon).", "optB86b-vdW relaxation in VASP, 4 runs (10 atoms): 652 to 1,902 s each on 16 vCPUs (AMD EPYC, Intel Xeon).", "optB86b-vdW single point and bands in VASP (10 atoms): 146 s on 16 vCPUs (AMD EPYC).", "optB86b-vdW single points in VASP (10 atoms): 615 s on 8 vCPUs (AMD EPYC).", "LDA relaxation in VASP, 6 runs (5 to 10 atoms): 53 to 392 s each on 8 vCPUs (AMD EPYC, Intel Xeon).", "LDA relaxation in VASP, 3 runs (10 atoms): 510 to 1,620 s each on 16 vCPUs (AMD EPYC, Intel Xeon).", "LDA single point and bands in VASP (10 atoms): 117 s on 16 vCPUs (AMD EPYC).", "LDA single points in VASP (10 atoms): 542 s on 8 vCPUs (AMD EPYC).", "HSE06-D3(BJ) single point in VASP, 3 runs (10 atoms): 676 to 2,457 s each on 32 vCPUs (AMD EPYC, Intel Xeon).", "r²SCAN+rVV10 single points with spin in VASP (10 atoms): 767 s on 16 vCPUs (Intel Xeon).", "r²SCAN+rVV10 single points of the layers, together and alone, in VASP (10 atoms): 354 s on 16 vCPUs (AMD EPYC)."]}